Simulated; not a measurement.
{"formula": "HfS2", "space_group": "P-3m1", "property": "point defect", "of": {"defect": "Fe on Hf's site"}, "method": {"name": "DD-RSH-CAM supercell at one k-point, with the atoms relaxed from where r²SCAN+rVV10 left them after a search in PBEsol, and corrected for its size", "program": "VASP 6.6.1, with our DFT code for the band gap and the permittivities, and pydefect 0.10.1 for the correction", "known_error": "Only four levels of V to Ni in semiconductors were checked, which were 0.5 eV from measured ones on average and up to 1.2; those tests had no relaxation in the hybrid. This method failed a later check on 3d metals on a host atom's site, though it would have passed without the cases in Ge. It missed 4 of 13 measured levels, and we allowed at most a fifth. With each missed one put at a band edge, it was off by 27% of the gap on average, and a guess of mid-gap by 28%. That leaves out 32 more, which it hadn't settled or hadn't been run for. Of the 8 in hosts other than Ge it missed 1, and was off by 19%, against that guess's 23%."}, "notes": ["Charges from +2 to −4 were calculated, in a supercell of 54 atoms whose images lie 10.9 Å apart. There, at one mean-value k-point, away from Γ, VASP relaxed 39 defect structures with PBEsol, and then, with r²SCAN+rVV10, the best at each charge that the defect held. A relaxation stops, often at its first step in the second functional, once it is predicted to gain under 4 meV more in the first or 8 meV in the second, and that gain is counted. One that runs out of steps may have up to 50 meV left. The size correction (after Kumagai and Oba) uses a static permittivity of 5 to 36 by axis.", "The remaining notes are on the crystal's structure and ground state.", "The gap in r²SCAN+rVV10 is typically 20 to 30% too narrow, by our tests."], "caution": "Some of these results are doubtful; see the notes after them.", "values": {"stable_charges": null, "transition_levels": null}, "structure": {"cell": {"a": 3.63, "c": 5.88}, "sites": [["Hf", "1a", 0, 0, 0], ["S", "2d", "1/3", "2/3", 0.2445]], "relaxed_in": "r²SCAN+rVV10", "starting_structure": "a calculated one from the Materials Project"}, "ground_state": {"method": "r²SCAN+rVV10", "program": "our DFT code", "energy_above_hull_meV_per_atom": 0, "magnetic_order": "none"}, "notes_on_the_results": {"notes": ["The defect's levels aren't settled, since at a charge of −2 a run didn't finish or didn't settle. The study goes on without counting those runs of the defect, so none of the numbers below is settled. That leaves no calculated state at a charge of −2, though one there may be stable. It may lie far lower, so any formation energy below may be far too high, and any charge beyond those that were calculated is a guess.", "VASP then relaxed the perfect cell and four of the defect's structures in DD-RSH-CAM, on the same lattice but without dispersion forces. The perfect cell's atoms moved by up to 0.01 Å, which gained 0.04 eV, and the defect's structures were given the same moves beforehand. The valence-band top is the perfect cell's highest level, moved by r²SCAN's step from its k-point to the true top. The gap of 2.11 eV is DD-RSH-CAM's by our DFT code on r²SCAN's structure, plus the 0.03 eV by which relaxing widened it at the cell's k-point. These values leave out spin–orbit coupling, which hardly changes the ground state's gap. DD-RSH-CAM's share of exact exchange falls from 100% at short range to 13% at long range, which is the inverse of the crystal's electronic permittivity, and is half way between at 0.4 Å. Where a band edge is made of d levels whose shell isn't full, DD-RSH-CAM's gap can be far too wide: by 1 to 3 eV in the monoxides from MnO to NiO (Liu et al., 2020, J. Phys.: Condens. Matter 32, 015502). In our tests it is 0.7 eV too wide in TiO₂, whose shell is empty, and in LiCoO₂, whose cobalt has no moment, it is 6.5 eV where HSE06 gives 4.2.", "Its levels in DD-RSH-CAM aren't settled, since at a charge of +1 a carrier has a wide orbital, which in so small a cell gains up to 0.2 eV too much by exchange with itself.", "Counting from the valence-band top, the study from r²SCAN+rVV10's energies, in HSE06's gap of 1.9 eV, has (+1/0) at 0.23 eV; (0/−1) at 0.56 eV. That puts (+1/0) 1.63 eV and (0/−1) 1.30 eV below HSE06's conduction-band bottom.", "These further numbers aren't settled. A state at a charge of −2 isn't counted, since the run of another spin didn't settle before the hybrid's own relaxation. If it is counted, then by DD-RSH-CAM's own states, at +1, 0, −1 and −2, (+1/0) lies 0.07 eV above the valence-band top, (0/−1) lies 0.22 eV above the valence-band top and the uncounted state at a charge of −2 misses being stable by 2.47 eV. The energy of so spread a hole depends on the cell. At its one k-point, the perfect crystal's highest filled level lies 0.20 eV below the valence-band top, and the hole gains up to 0.23 eV by exchange with itself.", "No functional gave this defect settled charges or levels, so there are none to compare.", "The remaining notes are on the crystal's structure and ground state.", "Only estimates put some other structures of this formula higher, so one may still be lower. They rest on stored DFT results in our DFT code's r²SCAN, shifted by a fit to the scale of our DFT code's r²SCAN+rVV10. Only the shift depends on structures that a learned potential relaxed."]}, "run_times": {"this_property": ["Our DFT code, r²SCAN DFPT permittivity and Born charges with their ground state (3 atoms, 288 k-points, further k-points of its own for the field's response): 14 s on 4 vCPUs (AMD EPYC).", "Our DFT code, RPA@r²SCAN dielectric matrix at one q-point with its ground state (3 atoms, 9 k-points, 602 empty bands, 150 eV screening cutoff): 4 s on 4 vCPUs (AMD EPYC).", "Our DFT code, DD-RSH-CAM single point (3 atoms, 288 k-points): 17 s on 16 vCPUs (AMD EPYC).", "Our DFT code, DD-RSH-CAM's screened stand-in single point with band energies (3 atoms, 288 k-points, bands at 5 k-points): 41 s on 16 vCPUs (AMD EPYC).", "Our DFT code, r²SCAN single point, 2 runs (3 atoms): 3 s (196 k-points) and 5 s (700 k-points) on 4 vCPUs (AMD EPYC).", "Our DFT code, r²SCAN single point with band energies, 3 runs (3 atoms): from 4 s (320 k-points, bands at 4 k-points) to 6 s (196 k-points, bands at 119 k-points) on 4 vCPUs (AMD EPYC), summing to 15 s.", "Our DFT code, HSE06 single point with band energies (3 atoms, 288 k-points, bands at 4 k-points): 27 s on 16 vCPUs (AMD EPYC).", "Our DFT code, r²SCAN DFPT Γ-point phonons, permittivity and Born charges with their ground state (3 atoms, 288 k-points, further k-points of its own for the field's response): 22 s on 4 vCPUs (AMD EPYC).", "pydefect, finite-size charge corrections, 42 runs: 2 to 4 s each on 4 vCPUs, summing to 1.9 min.", "Its runs, timed or not, include those on the perfect crystal, and the semilocal search for the defect's structures."]}}